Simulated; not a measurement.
{"capacitor": "A film of polar (Pca2₁) HfO₂ (001), 8 cation planes thick, at the polar bulk's lattice, between RhAl(110) electrodes", "model": "It's a periodic stack at 0 K, which starts as one domain with abrupt, coherent interfaces, though the search may move their outermost anions. One slab of the electrode joins the film's top to the next image's bottom, which shorts the capacitor. The cell's area is 78.5 Å², each plane has 6 of the film's cations, and the electrodes are strained onto it. Unless a change is named, the film starts stoichiometric, with each face ending in half of a plane of O, one for each outermost cation. Polarisation is counted from the cubic fluorite's, with every O kept between its two planes of cations.", "method": "Plane-wave PAW DFT in VASP 6.6.1 at 520 eV, with 2 irreducible k-points, Gaussian smearing of 0.15 eV and no spin. For each face the learned potential PET-MAD proposed structures, from a basin-hopping search of the registry and the outermost atoms' places, at one orientation of the electrode. Where it found several low ones, they were ranked by three DFT steps each, in a film of 6 cation planes whose middle was held as in the bulk. The whole stack's atoms and its third cell vector were then relaxed in r²SCAN+rVV10, with PET-MAD proposing the steps. Every other method is a single point on that structure. A barrier is the distance from the Fermi level to the film's band edge, extrapolated to its outermost cations along the straight line of the electrostatic potential at its middle's atoms, whose slope is the field. In a polar (001) fluorite that line is fitted with a tail from each face, which falls to 31% a plane, so its field is the one that the middle would have without the faces' distortions. r²SCAN+rVV10's edges are those of a crystal that repeats the film's middle, on a Γ-centred mesh and without spin–orbit coupling. Each other method's edges are those, moved by its difference from r²SCAN+rVV10 in the bulk. r²SCAN+rVV10, PBEsol, LDA and RPBE, whose gaps are too small, are each self-consistent in the whole stack, as is TASK, whose gap is wider. The values with HSE06's edges keep r²SCAN+rVV10's potential and Fermi level in the stack. The polarisation is the Berry phase of the crystal that repeats the middle, and the displacement field adds the electrons' response to the film's field, by PBEsol's optical permittivity. A layer's offset is null where it lacks a fifth or more of the bulk's anions. A contact is a pair within 1.2 times the sum of its covalent radii, and isn't a bond where anions lie between two metals.", "known_errors": "These ideal interfaces miss our marks against measured ones, which are rough, oxidised and full of defects. Our 52 barriers with HSE06's edges are a mean of 0.6 eV (28%) off, counting three that we couldn't calculate as wholly wrong, and their changes between electrodes 0.47 eV (94%), with 71% of signs right. In GaN the Fermi level always came out too near the valence band, by up to 1.2 eV. In our own tests, HSE06 in the whole stack differed from its edges alone by a mean of 0.15 eV, and by up to 0.7 (25%). An electrode twice as thick moved two stacks' barriers by up to 0.07 eV (3%), and Quantum ESPRESSO matched VASP's PBEsol barriers to a mean of 0.01 eV (under 1%). The barriers' changes on switching also miss our mark. Eight are a mean of 0.7 eV (130%) from measured ones, which is worse than guessing no change. SrRuO₃'s screening length on BaTiO₃ is 2.1 and 3.4 times two measured ones. An electrode twice as thick moved two stacks' changes by 0.05 eV (14 and 10%). Faces of nearly the same energy can have very different barriers, and the search can miss a lower one. Between HfO₂, Hf₀.₅Zr₀.₅O₂ and ZrO₂ on one electrode, beyond the usual shift between those films, 30% of the barriers differed by over 0.25 eV (14% of their mean), and the worst by 2.5 eV, which can reverse the change on switching. So such a difference may come from the face that was found, and not from the film or electrode.", "numerical_checks": "The relaxation took 8 DFT points, and left a largest force of 0.028 eV/Å. With the faces' tails fitted, r²SCAN+rVV10's voltage across the film, as the top's barrier less the bottom's, is 0.65 V, where a plain line gives 0.38. A single point with spin ended with no moment over 0.05 µB. A finer k-mesh moves PBEsol's barriers by up to 0.034 eV (0.8% of its gap), and the voltage across the film from 0.615 to 0.563 V (by 8%).", "the_film's_bulk": {"lattice": "stress-free", "atoms_in_its_cell": 12, "that_cell's_r²SCAN+rVV10_edges_A": [5.221, 5.012, 5.035], "angles_deg": [90.0, 90.0, 90.0], "gaps_eV": {"r²SCAN+rVV10": 4.95, "PBEsol": 4.36, "LDA": 4.28, "RPBE": 4.54, "TASK": 5.82, "HSE06": 6.12}, "the_polar_phase's_r²SCAN+rVV10_polarisation_across_the_film_uC_per_cm2": 54.8, "its_PBEsol_optical_permittivity": 5.0}, "the_electrodes": {"crystal": "CsCl-type RhAl", "face": "RhAl(110)", "r²SCAN+rVV10_bulk_a_b_c_A": [2.975, 2.975, 2.975], "principal_strains_to_fit_the_film_percent": [3.2, 1.3], "atomic_planes": 5, "atoms_in_its_first_plane": {"Al": 6, "Rh": 6}}, "on_switching": {"about": "The downward state is the upward one inverted. Each polarity has its own lowest interfaces, so these include any change in their bonding or registry, which a real electrode may not follow. The effective screening length is ε₀ times the barrier's change over the displacement field's, and is negative where that bonding outweighs the imperfect screening.", "either_electrode": {"electron_barrier_with_the_polarisation_pointing_away_less_towards_it_eV": {"r²SCAN+rVV10": -0.65, "PBEsol": -0.61, "LDA": -0.6, "RPBE": -0.63, "TASK": -0.7, "the_methods_agree_in_sign": "yes", "PBEsol_on_a_finer_k-mesh": -0.56}, "r²SCAN+rVV10_effective_screening_length_A": -0.047}}, "polarised_upwards": {"outcome": "It stays polar, with 110% of the bulk's polarisation across its middle.", "between_the_outermost_cation_planes_A": 17.46, "barriers_at_the_bottom_and_top_eV": {"HSE06's edges on r²SCAN+rVV10's line-up": {"for_electrons": [2.38, 3.03], "for_holes": [3.8, 3.15]}, "r²SCAN+rVV10": {"for_electrons": [1.95, 2.6], "for_holes": [3.05, 2.4]}, "PBEsol": {"for_electrons": [1.67, 2.29], "for_holes": [2.75, 2.13]}, "LDA": {"for_electrons": [1.58, 2.19], "for_holes": [2.75, 2.15]}, "RPBE": {"for_electrons": [1.8, 2.43], "for_holes": [2.8, 2.17]}, "TASK": {"for_electrons": [2.42, 3.12], "for_holes": [3.45, 2.75]}, "PBEsol_on_a_finer_k-mesh": {"for_electrons": [1.71, 2.27], "for_holes": [2.71, 2.15]}}, "upward_field_in_the_film_MV_per_cm": {"r²SCAN+rVV10": 3.7, "PBEsol": 3.5, "LDA": 3.5, "RPBE": 3.6, "TASK": 4.0}, "r²SCAN+rVV10_in_the_middle": {"upward_polarisation_of_its_structure_at_no_field_uC_per_cm2": 60.1, "upward_displacement_field_uC_per_cm2": 61.7, "strain_across_the_film_percent": -0.3}, "r²SCAN+rVV10_cation_planes_from_the_bottom": {"height_A": [0.0, 2.49, 5.01, 7.53, 10.04, 12.54, 15.03, 17.46], "cations'_offset_above_their_layer's_anions_A": [null, 0.3, 0.31, 0.31, 0.32, 0.32, 0.33, null], "that_offset_in_the_bulk_A": [0.29, 0.29, 0.29, 0.29, 0.29, 0.29, 0.29, 0.29], "states_at_the_Fermi_level_per_eV_and_cation": [0.07, 0.0039, 0.00025, 1.9e-05, 2.8e-05, 0.00036, 0.004, 0.074], "cations'_mean_Bader_charge_e": [2.53, 2.65, 2.65, 2.65, 2.66, 2.66, 2.65, 2.4]}, "r²SCAN+rVV10_interfaces": {"bottom": {"outermost_cations_to_the_electrode's_first_plane_A": 2.78, "that_plane's_buckling_A": 0.31, "outermost_non-metals'_heights_beyond_those_cations_A": {"O": [1.12, 1.21, 1.22, 1.23, 1.41, 1.71]}, "contacts_from_the_film_to_the_electrode": [{"pair": "O–Al", "per_nm2": 10.2, "shortest_and_mean_A": [1.78, 1.89]}, {"pair": "O–Rh", "per_nm2": 5.1, "shortest_and_mean_A": [2.2, 2.26]}, {"pair": "Hf–Rh", "per_nm2": 8.9, "shortest_and_mean_A": [2.92, 3.2]}, {"pair": "Hf–Al", "per_nm2": 7.6, "shortest_and_mean_A": [2.94, 3.15]}], "Bader_charge_of_the_electrode's_nearer_half_e_per_nm2": 4.2, "outermost_non-metals'_mean_Bader_charges_e": {"O": -1.44}, "search": "PET-MAD relaxed 192 structures, and DFT tried 4. In J/m² over the chosen one they had 0.00, 0.02, 0.09, 0.07 in r²SCAN+rVV10, roughly, and 0.00, 0.02, 0.02, 0.05 on PET-MAD."}, "top": {"outermost_cations_to_the_electrode's_first_plane_A": 2.54, "that_plane's_buckling_A": 0.42, "outermost_non-metals'_heights_beyond_those_cations_A": {"O": [-0.18, 0.27, 0.38, 0.42, 0.56, 0.68]}, "contacts_from_the_film_to_the_electrode": [{"pair": "O–Al", "per_nm2": 3.8, "shortest_and_mean_A": [1.83, 1.92]}, {"pair": "O–Rh", "per_nm2": 2.5, "shortest_and_mean_A": [2.15, 2.2]}, {"pair": "Hf–Rh", "per_nm2": 14.0, "shortest_and_mean_A": [2.75, 3.14]}, {"pair": "Hf–Al", "per_nm2": 14.0, "shortest_and_mean_A": [2.92, 3.14]}], "Bader_charge_of_the_electrode's_nearer_half_e_per_nm2": -0.61, "outermost_non-metals'_mean_Bader_charges_e": {"O": -1.34}, "search": "PET-MAD relaxed 192 structures, and DFT tried 4. In J/m² over the chosen one they had 0.00, 0.04, 0.08, 0.03 in r²SCAN+rVV10, roughly, and 0.00, 0.03, 0.06, 0.08 on PET-MAD."}}, "r²SCAN+rVV10_structure": {"formula": "O96Hf48Al30Rh30", "cell_A": [[5.221, 0.0, 0.0], [0.0, 15.035, 0.0], [2.941, 3.346, 31.072]], "only_these_atoms_are_printed": "those from 0.7 Å inside the outermost cations' planes to 3.7 Å outside", "atoms_x_y_z_A": "Rh 0.19 5.21 -2.92; Rh 3.55 2.56 -2.87; Rh 0.16 12.77 -2.85; Rh 1.95 7.55 -2.85; Al 2.72 12.91 -2.83; Rh 3.99 10.30 -2.83; Al 4.26 0.18 -2.80; Al 0.90 2.60 -2.76; Rh 1.57 0.21 -2.73; Al 4.57 7.59 -2.69; Al 2.81 5.18 -2.62; Al 1.31 10.28 -2.61; O 2.52 11.47 -1.71; O 3.87 13.73 -1.41; O 1.51 9.05 -1.23; O 3.37 4.14 -1.22; O 0.84 3.47 -1.21; O 4.19 8.37 -1.12; Hf 2.54 2.59 -0.10; Hf 0.02 14.92 -0.04; Hf 5.14 4.88 -0.03; Hf 2.60 7.63 0.02; Hf 2.71 12.45 0.07; Hf 0.02 9.74 0.08; O 3.54 0.88 0.59; O 0.86 6.58 0.63; O 0.93 11.53 0.64; O 2.29 1.97 17.29; Hf 0.33 2.53 17.34; Hf 0.31 7.45 17.41; Hf 2.94 0.09 17.45; Hf 2.93 4.75 17.47; Hf 3.04 9.83 17.53; Hf 0.39 12.52 17.57; O 4.93 0.67 17.73; O 4.81 10.72 17.84; O 1.81 6.32 17.88; O 2.12 11.51 18.03; O 4.36 6.00 18.14; Al 0.14 0.83 19.71; Rh 4.78 3.39 19.89; Al 2.10 11.23 19.91; Al 4.07 6.13 19.94; Rh 1.50 6.11 20.00; Rh 3.07 8.70 20.03; Al 2.17 3.46 20.05; Rh 4.70 11.14 20.05; Al 0.46 8.68 20.10; Rh 1.20 13.61 20.10; Al 3.81 13.57 20.11; Rh 2.82 0.92 20.13"}}, "run_times": ["r²SCAN+rVV10 relaxation of the film's bulk crystal in VASP (12 atoms): 678 s on 32 vCPUs (AMD EPYC).", "r²SCAN+rVV10, PBEsol, LDA, RPBE, TASK band edges of the film's bulk crystal in VASP (12 atoms): 100 s on 32 vCPUs (AMD EPYC).", "HSE06 band edges of the film's bulk crystal in VASP (12 atoms): 1,671 s on 32 vCPUs (AMD EPYC).", "r²SCAN+rVV10 Berry phases and PBEsol optical permittivity of the film's bulk crystal in VASP (12 atoms): 1,045 s on 32 vCPUs (AMD EPYC).", "r²SCAN+rVV10 relaxation of an electrode's bulk crystal in VASP (2 atoms): 98 s on 16 vCPUs (AMD EPYC).", "search for an interface's structure with the learned potential PET-MAD, 2 runs (132 atoms): 653 to 846 s each on 32 vCPUs (AMD EPYC).", "first relaxation of a capacitor with the learned potential PET-MAD, 8 runs (168 to 204 atoms): 13 to 27 s each on 8 vCPUs (AMD EPYC, Intel Xeon).", "r²SCAN+rVV10 relaxation of a capacitor in VASP, with steps from PET-MAD, 9 runs (168 to 204 atoms): 1,590 to 5,314 s each on 32 vCPUs (AMD EPYC).", "r²SCAN+rVV10 single point of a capacitor in VASP, with Bader charges by critic2 (204 atoms): 2,072 s on 32 vCPUs (AMD EPYC).", "PBEsol, LDA, RPBE single points of a capacitor in VASP (204 atoms): 905 s on 32 vCPUs (Intel Xeon).", "PBEsol single point of a capacitor in VASP (204 atoms): 2,238 s on 32 vCPUs (AMD EPYC).", "r²SCAN+rVV10 single point of a capacitor with spin in VASP (204 atoms): 2,656 s on 32 vCPUs (AMD EPYC).", "TASK single point of a capacitor in VASP (204 atoms): 2,017 s on 32 vCPUs (AMD EPYC).", "r²SCAN+rVV10 band edges and Berry phase of a crystal that repeats the film's middle in VASP (12 atoms): 87 s on 32 vCPUs (AMD EPYC)."]}